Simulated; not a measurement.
{"reaction": "Ge(OiPr)4 + H2O → Ge(OH)(OiPr)3 + iPrOH", "what": "Exchange of OiPr in tetraisopropoxygermane with H2O, in the gas", "ligands": {"OiPr": "isopropoxo", "OH": "hydroxo"}, "about": "Each species is calculated as one uncharged molecule in vacuum, in its lowest form found, whatever its form in a real solid, liquid or vapour. Molecules are chosen to fill series, and some have never been made.", "series": ["Exchange of OiPr in M(OiPr)4 with H2O, in the gas", "Exchange of X in GeX4 with H2O, in the gas", "Exchange of OiPr in Ge(OiPr)4 with a co-reactant, in the gas"], "method": {"program": "The DFT code, in Gaussian basis sets, with all electrons and scalar relativity (X2C).", "structures": "Shapes, conformers and spins were searched with the learned potential OrbMol-v2. The lowest few of each spin were then relaxed in PBE0-D3(BJ), which also gave the harmonic vibrations. That used x2c-TZVPPall on C and H, and the energies' basis on other atoms.", "energies": "Single points on those structures, each with a search for lower electronic states, in x2c-TZVPPall (quadruple zeta from K on) with added diffuse functions, and with no counterpoise correction. Open shells are unrestricted, and so is a singlet where that lowers it. Each species has the spin that is lowest in ωB97M-V, which is the main method. ωB97M(2) is a double hybrid.", "thermal_terms": "An ideal gas at 1 bar, of rigid rotors with PBE0-D3(BJ)'s unscaled harmonic vibrations. The entropy of modes under about 100 cm⁻¹ is damped by Grimme's formula. Only one conformer counts, so entropies and free energies of floppy molecules are rough. All the methods share these terms, and the spin–orbit shift.", "charges_and_bond_orders": "Intrinsic charges and spin populations come from the DFT code's own form of intrinsic atomic orbitals, and bond orders are Wiberg–Mayer indices in similar orbitals.", "spin_orbit_coupling": "Only degenerate radicals' first-order lowering is counted, from their PBE0 orbitals, or for a free atom from the DFT code's built-in PBE atom."}, "check_against_measurements": "This reaction counts as unchecked, as the check had too few cases like it. On 30 measured exchange enthalpies (nearly all the mean, per ligand, of replacing all of a centre's halides, methyls or hydrides with HF or water), ωB97M-V is off by a mean of 5 kJ/mol (11%), and passes the marks that were set beforehand.", "check_of_the_search": "Of 139 random reactions that were searched again, with 2.5 times the effort and other random starts, 0 of 263 species and 2 of 32 saddles came out over 4 kJ/mol lower. The largest fall in a barrier was 41 kJ/mol (13%). The reaction enthalpies moved by a mean of 0.1 kJ/mol (0.04%). That leaves out 1 whose repeat hadn't ended.", "products_less_reactants": {"enthalpy_at_298_K_kJ_per_mol": {"ωB97M-V": 8.5, "PBE0-D3(BJ)": 6.3, "r²SCAN-D4": 6.0, "ωB97M(2)": 8.9}, "agreement": "The 4 values agree on its sign. They span 3 kJ/mol, or 35% of ωB97M-V's.", "its_parts_kJ_per_mol": {"ωB97M-V electronic energy": 7.5, "spin–orbit shift": 0.0, "PBE0-D3(BJ) zero-point energy": 5.0, "heating to 298 K": -4.0}, "PBE0-D3(BJ)_entropy_at_298_K_J_per_mol_K": 51, "ωB97M-V_Gibbs_energy_at_1_bar_kJ_per_mol": {"298 K": -7, "500 K": -19, "700 K": -32}, "D3(BJ)_dispersion's_part_of_PBE0's_value_kJ_per_mol": 11.3}, "barrier": {"path": "One step, in the reactant's spin, in which one molecule of the co-reactant binds to the centre, and passes a hydrogen to the leaving ligand's donor atom. No other mechanism was searched, and one may be faster. Any complex of the two reactants isn't calculated here. Where a Lewis acid meets a base such as NH3 or H2O, the barrier from their complex can be higher by 100 kJ/mol or more.", "search": "It's the lowest found in 48 tries with the learned potential OrbMol-v2, refined in PBE0-D3(BJ). Only the potential's own saddle, which lies close by, was followed downhill to both sides.", "check_against_measurements": "This kind of step is unchecked, as the check had no such case. A check on 9 measured activation energies (of β-hydride elimination from alkyls of B, Al and Ga, and of the decay of SiH4, Si2H6 and GeH4) missed its marks, as only 5 gave a saddle in PBE0. With ωB97M-V added for such saddles, 9 of the same cases give one, and ωB97M-V is off by a mean of 10 kJ/mol (6.3%), and most on Si2H6, whose saddle lies under its products. Its changes between like molecules are 83% off, and too few are clear for a verdict.", "from_the_separate_reactants_to_the_saddle_without_tunnelling": {"enthalpy_at_298_K_kJ_per_mol": {"ωB97M-V": 53.3, "PBE0-D3(BJ)": 49.4, "r²SCAN-D4": 39.9, "ωB97M(2)": 57.6}, "agreement": "The 4 values agree on its sign. They span 18 kJ/mol, or 33% of ωB97M-V's.", "its_parts_kJ_per_mol": {"ωB97M-V electronic energy": 57.5, "spin–orbit shift": 0.0, "PBE0-D3(BJ) zero-point energy": 2.8, "heating to 298 K": -7.0}, "PBE0-D3(BJ)_entropy_at_298_K_J_per_mol_K": -167, "ωB97M-V_Gibbs_energy_at_1_bar_kJ_per_mol": {"298 K": 103, "500 K": 137, "700 K": 170}, "D3(BJ)_dispersion's_part_of_PBE0's_value_kJ_per_mol": -13.5}, "saddle_in_PBE0-D3(BJ)": {"imaginary_wavenumber_cm⁻¹": 867, "breaking": [{"bond": "O–H", "length_Å": 1.284, "order": 0.35}, {"bond": "Ge–O", "length_Å": 1.942, "order": 0.48}], "forming": [{"bond": "O–H", "length_Å": 1.141, "order": 0.47}, {"bond": "Ge–O", "length_Å": 2.002, "order": 0.43}], "moving_hydrogen's_intrinsic_charge_e": 0.38, "centre's_intrinsic_charge_e": 1.6, "atoms_Å": "Ge 0.000 0.000 0.000; C -3.180 -1.354 -0.778; C -2.240 -1.982 0.230; C -2.958 -2.759 1.309; O -1.437 -0.978 0.864; H -3.885 -0.682 -0.282; H -2.627 -0.787 -1.527; H -3.755 -2.128 -1.289; H -1.533 -2.632 -0.290; H -2.244 -3.182 2.015; H -3.536 -3.573 0.868; H -3.645 -2.111 1.858; C 1.307 -3.027 0.939; C 1.711 -2.236 -0.291; C 2.172 -3.138 -1.417; O 0.631 -1.468 -0.795; H 2.151 -3.610 1.315; H 0.496 -3.720 0.698; H 0.973 -2.362 1.737; H 2.530 -1.564 -0.013; H 1.367 -3.814 -1.714; H 3.030 -3.737 -1.107; H 2.459 -2.545 -2.286; C -0.707 1.365 -3.755; C 0.142 0.646 -2.730; C 1.587 1.099 -2.762; O -0.441 0.912 -1.456; H -1.742 1.024 -3.706; H -0.691 2.442 -3.574; H -0.330 1.179 -4.763; H 0.107 -0.431 -2.918; H 2.030 0.904 -3.741; H 1.653 2.170 -2.559; H 2.176 0.568 -2.012; C 1.862 2.726 0.853; C 1.561 1.557 1.768; C 2.686 1.288 2.743; O 1.386 0.363 1.012; H 2.767 2.529 0.274; H 1.039 2.897 0.157; H 2.013 3.639 1.433; H 0.642 1.768 2.322; H 3.610 1.065 2.204; H 2.858 2.158 3.379; H 2.446 0.435 3.379; O -1.247 1.251 0.942; H -1.790 0.092 1.039; H -1.623 1.800 0.250"}}, "rates": {"method": "Transition-state theory for this one path, with no tunnelling or recrossing, for a free precursor molecule in 100 Pa of the co-reactant. It's capped where the step or its reverse would outrun the collisions of hard spheres 5 Å across. Where the two bind by over about 90 kJ/mol, most of the precursor can be held as their complex, and reacts more slowly than this. It's the forward rate alone, in the high-pressure limit, so a small molecule at a reactor's pressure can be far slower, and a surface far faster. The rates aren't checked against measurements, and an error of 10 kJ/mol changes one 8-fold at 300 °C. The methods share their entropies, whose error can be tenfold too, and isn't in the spread.", "200 °C": {"log10_of_the_rate_per_s": {"ωB97M-V": -4.6, "PBE0-D3(BJ)": -4.2, "r²SCAN-D4": -3.1, "ωB97M(2)": -5.1}, "spread_across_methods_in_powers_of_ten": 2.0, "in_ωB97M-V": {"set_by": "the saddle", "ΔH_kJ_per_mol": 53, "log10_of_the_prefactor_of_exp(−ΔH/RT)_per_s": 1.2}}, "300 °C": {"log10_of_the_rate_per_s": {"ωB97M-V": -3.5, "PBE0-D3(BJ)": -3.1, "r²SCAN-D4": -2.3, "ωB97M(2)": -3.9}, "spread_across_methods_in_powers_of_ten": 1.6, "in_ωB97M-V": {"set_by": "the saddle", "ΔH_kJ_per_mol": 53, "log10_of_the_prefactor_of_exp(−ΔH/RT)_per_s": 1.4}}, "400 °C": {"log10_of_the_rate_per_s": {"ωB97M-V": -2.7, "PBE0-D3(BJ)": -2.4, "r²SCAN-D4": -1.7, "ωB97M(2)": -3.0}, "spread_across_methods_in_powers_of_ten": 1.4, "in_ωB97M-V": {"set_by": "the saddle", "ΔH_kJ_per_mol": 54, "log10_of_the_prefactor_of_exp(−ΔH/RT)_per_s": 1.5}}}, "species": [{"species": "Ge(OiPr)4", "name": "tetraisopropoxygermane", "formula": "C12H28GeO4", "spin": "singlet", "starts_relaxed": {"by the learned potential": 48, "by DFT, until clearly higher": 2}, "in_PBE0-D3(BJ)": {"bonds_to_the_centre": [{"ligand": "OiPr", "count": 4, "distances_Å": {"Ge–O": 1.751}, "bond_order": 0.78, "relaxed_force_constant_N_per_m": 404, "ligand's_intrinsic_charge_e": -0.41}], "angles_degrees": {"O–Ge–O": [106, 117]}, "centre's_charge_e": {"intrinsic": 1.63, "Bader": 2.49}, "dipole_moment_D": 0.02, "highest_filled_level_eV": -7.81, "orbital_gap_eV": 7.57, "zero_point_energy_kJ_per_mol": 1035.5, "entropy_at_298_K_J_per_mol_K": 668, "strongest_harmonic_infrared_bands_[cm⁻¹,km/mol]": [[707, 146], [1008, 579], [1151, 482], [3048, 123], [3129, 251]], "atoms_Å": "Ge 0.000 0.000 0.000; C -3.332 -0.673 2.160; C -2.529 -0.711 0.879; C -2.607 -2.059 0.191; O -1.180 -0.397 1.231; H -2.963 -1.427 2.858; H -3.250 0.305 2.635; H -4.386 -0.874 1.957; H -2.903 0.060 0.196; H -2.017 -2.069 -0.727; H -3.641 -2.296 -0.068; H -2.226 -2.842 0.850; C 1.279 -2.962 0.873; C 1.793 -2.096 -0.259; C 2.417 -2.911 -1.369; O 0.728 -1.347 -0.849; H 2.096 -3.536 1.316; H 0.525 -3.659 0.502; H 0.825 -2.356 1.659; H 2.538 -1.396 0.137; H 1.683 -3.604 -1.785; H 3.263 -3.488 -0.991; H 2.771 -2.261 -2.170; C -1.429 1.664 -3.379; C -0.323 1.085 -2.528; C 0.912 1.964 -2.512; O -0.855 0.931 -1.211; H -2.305 1.014 -3.363; H -1.721 2.646 -3.000; H -1.099 1.776 -4.413; H -0.050 0.096 -2.914; H 1.308 2.083 -3.522; H 0.666 2.952 -2.115; H 1.697 1.532 -1.889; C 0.408 2.990 1.404; C 1.047 1.712 1.911; C 2.370 1.965 2.597; O 1.308 0.812 0.832; H 1.069 3.484 0.690; H -0.542 2.787 0.906; H 0.217 3.675 2.233; H 0.362 1.227 2.615; H 3.069 2.437 1.904; H 2.236 2.623 3.457; H 2.807 1.027 2.942"}}, {"species": "H2O", "name": "water", "formula": "H2O", "smiles": "O", "spin": "singlet"}, {"species": "Ge(OH)(OiPr)3", "name": "hydroxytriisopropoxygermane", "formula": "C9H22GeO4", "spin": "singlet", "starts_relaxed": {"by the learned potential": 72, "by DFT, until clearly higher": 2}, "in_PBE0-D3(BJ)": {"bonds_to_the_centre": [{"ligand": "OH", "count": 1, "distances_Å": {"Ge–O": 1.756}, "bond_order": 0.79, "relaxed_force_constant_N_per_m": 407, "ligand's_intrinsic_charge_e": -0.42}, {"ligand": "OiPr", "count": 3, "distances_Å": {"Ge–O": 1.751}, "bond_order": 0.79, "relaxed_force_constant_N_per_m": 406, "ligand's_intrinsic_charge_e": -0.41}], "angles_degrees": {"O–Ge–O": [105, 106, 107, 116, 117]}, "centre's_charge_e": {"intrinsic": 1.65, "Bader": 2.49}, "dipole_moment_D": 0.68, "highest_filled_level_eV": -7.9, "orbital_gap_eV": 7.54, "zero_point_energy_kJ_per_mol": 813.2, "entropy_at_298_K_J_per_mol_K": 603, "strongest_harmonic_infrared_bands_[cm⁻¹,km/mol]": [[704, 122], [933, 160], [1008, 376], [1150, 318], [3129, 153]], "atoms_Å": "Ge 0.000 0.000 0.000; O -1.733 0.161 -0.234; H -1.986 -0.122 -1.115; C 2.697 -1.890 -0.432; C 1.869 -1.316 -1.565; C 1.901 -2.191 -2.797; O 0.497 -1.193 -1.181; H 2.656 -1.250 0.452; H 2.324 -2.878 -0.155; H 3.742 -1.984 -0.734; H 2.253 -0.321 -1.818; H 1.294 -1.756 -3.592; H 1.506 -3.183 -2.565; H 2.923 -2.301 -3.162; C 2.199 3.368 0.191; C 1.119 2.437 0.693; C -0.184 3.160 0.969; O 0.943 1.436 -0.312; H 1.878 3.851 -0.735; H 2.412 4.142 0.930; H 3.117 2.816 -0.009; H 1.460 1.953 1.616; H -0.949 2.472 1.336; H -0.556 3.629 0.057; H -0.038 3.934 1.726; C -0.366 -1.070 3.859; C -0.619 -1.276 2.382; C -0.380 -2.709 1.952; O 0.257 -0.387 1.687; H 0.667 -1.325 4.103; H -0.539 -0.029 4.135; H -1.029 -1.702 4.453; H -1.655 -1.002 2.153; H -0.556 -2.834 0.882; H -1.050 -3.385 2.488; H 0.651 -3.000 2.164"}}, {"species": "iPrOH", "name": "isopropanol", "formula": "C3H8O", "smiles": "CC(C)O", "spin": "singlet"}], "run_times": ["search over shapes, conformers and spins, with the learned potential OrbMol-v2, 4 runs (3 to 45 atoms): 13 to 835 s each on 4 vCPUs (AMD EPYC).", "PBE0-D3(BJ) relaxations and vibrations, in the DFT code, 2 runs (36 to 45 atoms): 469 to 702 s each on 16 vCPUs (AMD EPYC).", "single points in four functionals, with PBE0's charges and bond orders, in the DFT code, 2 runs (36 to 45 atoms): 192 to 296 s each on 16 vCPUs (AMD EPYC).", "PBE0-D3(BJ) relaxations and vibrations, in the DFT code, 2 runs (3 to 12 atoms): 7 to 21 s each on 4 vCPUs (AMD EPYC).", "single points in four functionals, with PBE0's charges and bond orders, in the DFT code, 2 runs (3 to 12 atoms): 13 to 40 s each on 4 vCPUs (AMD EPYC).", "search for the saddle point, with the learned potential OrbMol-v2 (48 atoms): 3,623 s on 4 vCPUs (AMD EPYC).", "PBE0-D3(BJ) saddle search and vibrations, in the DFT code (48 atoms): 397 s on 32 vCPUs (AMD EPYC).", "single points in four functionals, with PBE0's charges and bond orders, in the DFT code (48 atoms): 258 s on 32 vCPUs (AMD EPYC)."]}